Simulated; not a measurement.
{"formula": "Ba9Y2Si6O24", "space_group": "R-3", "property": "refractive index and optical absorption", "method": {"name": "r²SCAN by independent particles, moved to HSE06's gap, without excitons, local fields, phonons or spin–orbit coupling", "program": "dft", "known_error": "In our tests on 54 crystals with direct gaps over 1.2 eV, it missed the refractive index measured below the gap by 3% on average, while Abbe numbers were about a quarter too high, and absorption near the edge was often only half the measured."}, "notes": ["The onsets share the error of HSE06's gap. In our tests on 19 crystals other than halides to which it gave over 6 eV, HSE06 missed the measured gap, mostly an edge of absorption, by 0.65 eV on average, and was usually too narrow.", "The remaining notes are on the crystal's structure and ground state.", "The gap in r²SCAN is typically 20 to 30% too narrow, by our tests."], "values": {"refractive_index_at_long_wavelengths": 1.77, "electronic_permittivity": 3.14, "refractive_index_at_589_nm": 1.79, "refractive_index_at_589_nm_by_polarisation": {"across c": 1.79, "along c": 1.81}, "birefringence_at_long_wavelengths": 0.02, "birefringence_at_589_nm": 0.021, "abbe_number": 53, "onset_of_direct_absorption_at_1_per_μm_eV": 6.48, "onset_above_band_gap_eV": 0.2, "onset_of_direct_absorption_at_10_per_μm_eV": 6.9, "direct_absorption_at_589_nm_per_μm": 0, "efficiency_of_an_ideal_solar_cell_0.5_μm_thick_by_direct_absorption_percent": 0.0}, "structure": {"cell": {"a": 10.039, "c": 22.222}, "sites": [["Ba", "3a", 0, 0, 0], ["Ba", "6c", 0, 0, 0.3374], ["Ba", "18f", 0.0034, 0.3061, 0.5575], ["Y", "6c", 0, 0, 0.1642], ["Si", "18f", 0.0049, 0.3531, 0.4067], ["O", "18f", 0.0032, 0.1952, 0.4254], ["O", "18f", 0.0073, 0.1823, 0.7778], ["O", "18f", 0.0069, 0.8275, 0.8987], ["O", "18f", 0.0253, 0.3974, 0.3366]], "relaxed_in": "r²SCAN", "starting_structure": "a calculated one from the Materials Project"}, "ground_state": {"method": "r²SCAN", "program": "dft", "energy_above_hull_meV_per_atom": 5, "magnetic_order": "none"}, "notes_on_the_results": {"notes": ["Every transition is moved up by 0.96 eV, which makes the least direct gap 6.41 eV, as in HSE06. The band gap in HSE06 is 6.27 eV, and without phonons nothing is absorbed between the two.", "The transition across r²SCAN's least direct gap, at Γ, is allowed: its Kane energy 2|p|²/m is 1.22 eV, as a mean over polarisations (1.8 across c and 0.00 along c). That is summed over the 2 transitions within about 0.03 eV of the lowest.", "Some polarisation reaches 1 per μm at 6.45 eV, and at 6.54 eV all of them do, a spread of 0.09 eV. By axis, it is first reached at 6.45 eV across c and 6.54 eV along c.", "Up to 13 eV, the mean ε₂, smoothed by 0.1 eV, has a peak of 3.9 at 9.5 eV."]}, "run_times": {"this_property": ["HSE06 single point (41 atoms, 2×2×2 k-mesh): 30 s on 16 vCPUs (AMD EPYC).", "r²SCAN single point with independent-particle optics (41 atoms, 3×3×3 k-mesh, 328 bands, k·p interpolation between the k-points): 51 s on 16 vCPUs (AMD EPYC).", "r²SCAN single point with independent-particle optics (41 atoms, 3×3×3 k-mesh, 1 k-point for the optics, 137 empty bands): 23 s on 16 vCPUs (AMD EPYC).", "Together these used 28 vCPU-minutes."]}}